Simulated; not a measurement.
{"formula": "SrAg2MnV2O8", "space_group": "C2/c", "property": "phonon spectrum", "method": {"name": "harmonic phonons by finite displacements in r²SCAN+U", "program": "Our DFT code for the forces and phonopy 4.13 for the interpolation, with our own scripts for the force constants and sums", "known_error": "In our tests of r²SCAN, 11 of 136 crystals with a measured structure had an imaginary mode, and in 7 crystals whose lowest mode was at 20i to 73i cm⁻¹, VASP's lay within 9 cm⁻¹ of it."}, "notes": ["The force constants are from frozen waves at 6 distinct wavevectors, on a superlattice that is at least 11 Å across.", "The LO–TO splitting is from Born charges and ε∞ found by perturbation theory in our DFT code with PBEsol+U, on the crystal as relaxed in PBEsol+U, with a U of 3.9 eV on Mn and 2.4 eV on V, so the longitudinal modes and the highest frequency are less sure than the rest.", "The zone's boundary is listed only where a wave doubles the cell.", "The dispersion's lines are in the reciprocal axes of the conventional cell, and run from Γ up to the wave that doubles the primitive cell. A point with * is interpolated, which is least sure for the lowest branches, and can make a real mode imaginary. At ζ = 0 the longitudinal modes have their shift for that direction. A mode with * that lies below the lowest calculated one may be the interpolation's own error.", "A negative frequency is an imaginary one.", "Wavevectors q are in the reciprocal axes of the conventional cell.", "The remaining notes are on the crystal's structure and ground state.", "In our tests on oxides, the gap in r²SCAN with a U missed measured ones by 0.5 eV on average, and was about as often too wide as too narrow.", "r²SCAN+U can choose the wrong magnetic order, or give one to a crystal that really has none."], "caution": "Some of these results are doubtful; see the notes after them.", "structure": {"cell": {"a": 9.764, "b": 5.605, "c": 13.789, "beta": 90.55}, "sites": [["Ag", "8f", 0.1623, 0.4484, 0.0959], ["Sr", "4e", 0, 0.9169, 0.25], ["Mn", "4a", 0, 0, 0], ["V", "8f", 0.1735, 0.4607, 0.3696], ["O", "8f", 0.0724, 0.2088, 0.3812], ["O", "8f", 0.112, 0.308, 0.9401], ["O", "8f", 0.1589, 0.097, 0.5977], ["O", "8f", 0.1677, 0.4408, 0.7536]], "relaxed_in": "r²SCAN+U (U = 1.7 eV on Mn and 1 eV on V)", "starting_structure": "a measured one from the Crystallography Open Database"}, "values": {"has_imaginary_modes": true, "most_imaginary_frequency_cm-1": -25, "most_imaginary_at": "q = (1, 0, 0)", "highest_frequency_cm-1": 914, "optical_frequencies_at_gamma_cm-1": [42, 44, 46, 49, 51, 58, 60, 63, 67, 69, 70, 76, 79, 87, 95, 96, 99, 112, 112, 120, 120, 127, 133, 135, 140, 150, 151, 157, 158, 170, 173, 175, 178, 182, 188, 189, 208, 209, 217, 223, 241, 242, 249, 256, 264, 308, 313, 325, 327, 333, 342, 343, 350, 352, 353, 364, 372, 381, 384, 385, 385, 387, 397, 402, 407, 744, 746, 751, 751, 754, 760, 763, 766, 808, 825, 825, 826, 851, 857, 857, 912], "frequencies_at_zone_boundary_cm-1": {"q = (1, 0, 0)": [-25, 35, 47, 48, 54, 56, 58, 59, 60, 66, 68, 70, 77, 80, 81, 86, 96, 100, 114, 119, 129, 137, 140, 140, 142, 151, 163, 166, 170, 172, 173, 179, 181, 183, 188, 190, 200, 200, 202, 208, 213, 224, 228, 230, 232, 242, 243, 256, 308, 313, 313, 314, 317, 320, 336, 338, 347, 359, 373, 373, 380, 382, 387, 389, 391, 392, 402, 403, 736, 740, 767, 768, 784, 788, 793, 794, 808, 816, 832, 846, 849, 867, 873, 875], "q = (1, 0, 1/2)": [11, 11, 52, 52, 54, 54, 59, 59, 61, 61, 70, 70, 81, 81, 88, 88, 96, 96, 106, 106, 129, 129, 140, 140, 160, 160, 162, 162, 168, 168, 175, 175, 189, 189, 193, 193, 197, 197, 206, 206, 218, 218, 228, 228, 229, 229, 250, 250, 311, 311, 316, 316, 320, 320, 335, 335, 354, 354, 370, 370, 383, 383, 385, 385, 394, 394, 402, 402, 738, 738, 768, 768, 782, 782, 798, 798, 810, 810, 840, 840, 858, 858, 875, 875], "q = (1/2, 1/2, 0)": [13, 40, 48, 51, 52, 53, 55, 55, 57, 63, 66, 74, 79, 82, 89, 97, 108, 111, 112, 116, 122, 132, 135, 141, 143, 145, 148, 154, 164, 168, 171, 176, 178, 184, 184, 191, 194, 196, 200, 207, 213, 219, 219, 226, 239, 240, 242, 259, 295, 299, 307, 313, 324, 336, 339, 347, 355, 366, 368, 371, 377, 382, 387, 387, 397, 397, 402, 411, 747, 750, 752, 762, 779, 787, 792, 799, 803, 828, 833, 847, 851, 861, 862, 873], "q = (0, 0, 1/2)": [27, 27, 28, 28, 51, 51, 52, 52, 58, 58, 64, 64, 73, 73, 74, 74, 86, 86, 100, 100, 107, 107, 120, 120, 128, 128, 134, 134, 153, 153, 162, 162, 168, 168, 183, 183, 188, 188, 206, 206, 215, 215, 229, 229, 245, 245, 264, 264, 310, 310, 327, 327, 336, 336, 348, 348, 355, 355, 367, 367, 379, 379, 389, 389, 401, 401, 405, 405, 745, 745, 751, 751, 761, 761, 766, 766, 825, 825, 826, 826, 854, 854, 914, 914], "q = (1/2, 1/2, 1/2)": [32, 43, 51, 52, 53, 54, 56, 56, 59, 59, 67, 67, 81, 83, 88, 93, 95, 103, 108, 112, 130, 135, 137, 145, 146, 150, 154, 159, 164, 166, 171, 173, 175, 179, 192, 193, 194, 197, 206, 207, 211, 213, 221, 225, 234, 236, 242, 259, 296, 298, 306, 312, 332, 337, 340, 349, 350, 358, 371, 376, 379, 380, 383, 390, 393, 396, 403, 411, 748, 749, 751, 762, 776, 787, 796, 798, 804, 824, 834, 851, 855, 856, 862, 873]}, "dispersion_cm-1": {"(ζ, 0, 0)": {"ζ = 0": [0, 0, 0, 42, 44, 46, 49, 51, 58, 60, 63, 67, 70, 76, 77, 79, 87, 97, 99, 100, 112, 112, 120, 121, 128, 133, 135, 140, 149, 151, 158, 160, 170, 173, 175, 178, 188, 189, 197, 208, 217, 223, 238, 242, 243, 249, 264, 273, 308, 315, 325, 327, 338, 342, 343, 350, 352, 353, 364, 372, 381, 384, 385, 385, 387, 397, 402, 407, 744, 746, 751, 751, 755, 763, 766, 801, 825, 825, 826, 851, 855, 857, 866, 912], "ζ = 1/2*": [16, 32, 36, 39, 47, 53, 55, 57, 58, 61, 62, 68, 69, 76, 84, 89, 94, 100, 102, 119, 119, 127, 129, 130, 139, 141, 150, 151, 160, 160, 167, 173, 177, 178, 180, 183, 188, 200, 203, 207, 214, 220, 234, 235, 236, 245, 249, 259, 311, 312, 318, 326, 329, 332, 340, 345, 350, 359, 366, 379, 380, 384, 387, 387, 387, 389, 400, 401, 740, 742, 759, 760, 765, 771, 793, 804, 814, 815, 833, 848, 853, 856, 871, 894], "ζ = 1": [-25, 35, 47, 48, 54, 56, 58, 59, 60, 66, 68, 70, 77, 80, 81, 86, 96, 100, 114, 119, 129, 137, 140, 140, 142, 151, 163, 166, 170, 172, 173, 179, 181, 183, 188, 190, 200, 200, 202, 208, 213, 224, 228, 230, 232, 242, 243, 256, 308, 313, 313, 314, 317, 320, 336, 338, 347, 359, 373, 373, 380, 382, 387, 389, 391, 392, 402, 403, 736, 740, 767, 768, 784, 788, 793, 794, 808, 816, 832, 846, 849, 867, 873, 875]}, "(0, ζ, 0)": {"ζ = 0": [0, 0, 0, 42, 44, 46, 49, 51, 58, 60, 63, 67, 69, 74, 76, 79, 88, 95, 97, 99, 112, 112, 120, 120, 127, 135, 135, 140, 150, 151, 157, 158, 170, 173, 175, 178, 182, 188, 206, 208, 209, 223, 241, 242, 249, 255, 256, 269, 310, 313, 325, 327, 333, 343, 344, 350, 352, 353, 364, 372, 381, 384, 385, 385, 393, 397, 402, 412, 744, 746, 751, 751, 754, 760, 764, 808, 825, 825, 826, 848, 851, 857, 865, 912], "ζ = 1/2*": [-27, 41, 47, 51, 52, 53, 56, 57, 61, 64, 68, 76, 85, 93, 97, 103, 108, 109, 112, 116, 124, 133, 133, 137, 140, 147, 154, 159, 161, 163, 166, 167, 177, 179, 187, 189, 191, 195, 197, 207, 210, 215, 226, 231, 235, 237, 243, 252, 299, 309, 315, 321, 326, 329, 342, 350, 357, 363, 364, 369, 377, 379, 382, 388, 391, 398, 400, 412, 749, 752, 761, 763, 770, 783, 792, 806, 810, 820, 840, 844, 850, 851, 868, 869], "ζ = 2/3*": [-31, 37, 44, 49, 54, 55, 57, 58, 60, 66, 67, 79, 85, 90, 102, 106, 107, 110, 116, 126, 129, 136, 138, 142, 143, 147, 152, 157, 165, 167, 171, 174, 176, 177, 189, 191, 194, 201, 201, 203, 213, 215, 225, 227, 236, 239, 241, 247, 301, 312, 315, 320, 321, 329, 341, 341, 360, 363, 368, 370, 372, 374, 376, 385, 390, 397, 403, 416, 746, 747, 765, 767, 784, 786, 801, 801, 803, 819, 846, 847, 850, 851, 856, 871], "ζ = 1": [-25, 35, 47, 48, 54, 56, 58, 59, 60, 66, 68, 70, 77, 80, 81, 86, 96, 100, 114, 119, 129, 137, 140, 140, 142, 151, 163, 166, 170, 172, 173, 179, 181, 183, 188, 190, 200, 200, 202, 208, 213, 224, 228, 230, 232, 242, 243, 256, 308, 313, 313, 314, 317, 320, 336, 338, 347, 359, 373, 373, 380, 382, 387, 389, 391, 392, 402, 403, 736, 740, 767, 768, 784, 788, 793, 794, 808, 816, 832, 846, 849, 867, 873, 875]}, "(0, 0, ζ)": {"ζ = 0": [0, 0, 0, 42, 44, 46, 51, 51, 58, 60, 64, 67, 69, 70, 76, 79, 87, 96, 97, 99, 112, 112, 120, 120, 127, 133, 135, 140, 149, 151, 158, 158, 170, 175, 178, 180, 188, 189, 190, 208, 209, 217, 223, 242, 246, 249, 263, 264, 308, 314, 325, 327, 333, 342, 343, 350, 352, 353, 364, 372, 381, 384, 385, 387, 397, 399, 405, 407, 744, 746, 751, 751, 760, 763, 766, 768, 825, 825, 826, 827, 851, 857, 907, 912], "ζ = 1/4*": [14, 15, 30, 38, 41, 46, 49, 53, 57, 60, 63, 69, 72, 73, 77, 77, 82, 92, 96, 101, 105, 116, 119, 120, 127, 128, 136, 138, 149, 156, 158, 159, 167, 173, 180, 182, 188, 190, 194, 210, 214, 217, 220, 241, 243, 247, 263, 264, 308, 313, 326, 327, 334, 339, 345, 352, 352, 355, 363, 375, 375, 382, 386, 391, 398, 400, 405, 407, 744, 746, 751, 751, 761, 762, 766, 768, 825, 825, 826, 826, 852, 856, 910, 913], "ζ = 1/2": [27, 27, 28, 28, 51, 51, 52, 52, 58, 58, 64, 64, 73, 73, 74, 74, 86, 86, 100, 100, 107, 107, 120, 120, 128, 128, 134, 134, 153, 153, 162, 162, 168, 168, 183, 183, 188, 188, 206, 206, 215, 215, 229, 229, 245, 245, 264, 264, 310, 310, 327, 327, 336, 336, 348, 348, 355, 355, 367, 367, 379, 379, 389, 389, 401, 401, 405, 405, 745, 745, 751, 751, 761, 761, 766, 766, 825, 825, 826, 826, 854, 854, 914, 914]}}, "density_of_states": {"bin_width_cm-1": 50, "percent_of_modes": [4, 16, 11, 14, 11, 2, 9, 12, 2, 0, 0, 0, 0, 0, 2, 7, 6, 5, 0], "percent_imaginary": 0.4}, "mean_frequency_cm-1": null, "zero_point_energy_meV_per_atom": null, "vibrational_entropy_J_per_K_mol_atoms": null, "isochoric_heat_capacity_J_per_K_mol_atoms": null}, "ground_state": {"method": "r²SCAN+U", "program": "our DFT code", "energy_above_hull_meV_per_atom": 23, "magnetic_order": "ferromagnetic", "kind_of_order_is_decided_in_this_method": false}, "notes_on_the_results": {"notes": ["There are imaginary modes at 1 of the 6 wavevectors that were calculated. The lowest calculated mode is 25i cm⁻¹ at the zone-boundary point q = (1, 0, 0). It has 40% of its kinetic energy on Sr, 31% on O and 24% on Ag. So the crystal would probably distort at 0 K, unless zero-point motion prevents it. Heat can make such a structure stable, which harmonic phonons can't show.", "The optical frequencies at Γ are without the shift of the longitudinal modes, which takes none above the highest.", "The sums over the modes don't count as values, since they need every mode to be real. With every imaginary mode, which is 0.4% of all, taken as a real one of the same size, the sums over the zone give a mean frequency of 317 cm⁻¹, a zero-point energy of 59.0 meV per atom, and at 298 K an entropy of 26.6 and a heat capacity of 19.8 J/(K·mol of atoms). The lowest gap in the spectrum runs from 275 to 295 cm⁻¹.", "The forces are those of its calculated ferromagnetic order at 0 K.", "The remaining notes are on the crystal's structure and ground state.", "The magnetic order is undecided, since the lowest states are too close to rank with confidence."]}, "run_times": {"this_property": ["Our DFT code, r²SCAN+U single point, 199 runs (spin-polarised): from 25 s (28 atoms, 72 k-points) to 14 min (56 atoms, 36 k-points) on 16 vCPUs, summing to 9.2 h.", "Our DFT code, PBEsol+U single point (28 atoms, 30 k-points, spin-polarised): 3 s on one H100 GPU.", "Our DFT code, PBEsol+U single point (28 atoms, 120 k-points, spin-polarised): 61 s on 4 vCPUs (AMD EPYC).", "Our DFT code, PBEsol+U relaxation (28 atoms, 30 k-points, spin-polarised, 9 steps): 90 s on 4 vCPUs (Intel Xeon 6975P-C).", "Our DFT code, PBEsol+U single point with band energies (28 atoms, 120 k-points, bands at 43 k-points, spin-polarised): 95 s on 4 vCPUs (Intel Xeon 6975P-C).", "Our DFT code, PBEsol+U single point with band energies (28 atoms, 120 k-points, bands at 26 k-points, spin-polarised): 28 s on 16 vCPUs (Intel Xeon).", "Our DFT code, PBEsol+U DFPT permittivity and Born charges with their ground state (28 atoms, 50 k-points, 72-point k-mesh for the field's response in a reduced basis, spin-polarised): 9.6 min on 16 vCPUs (AMD EPYC).", "phonopy, phonon spectrum and thermal properties from given force constants (28 atoms): 16 s on 4 vCPUs (AMD EPYC).", "phonopy, phonon density of states from given force constants (28 atoms): 6 s on 4 vCPUs (AMD EPYC).", "phonopy, phonon dispersion from given force constants (28 atoms): 2 s on 4 vCPUs (AMD EPYC).", "Together these used 150 vCPU-hours and 3 s of an H100."]}}